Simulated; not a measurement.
{"material": "amorphous SiO₂/largely crystalline HfO₂ with an oxide layer of Ge", "family": "dipole layers between amorphous silica and largely crystalline hafnia", "design": {"dopant": "Ge", "codopant": null, "share": 50}, "added_cations_1e14_per_cm2": {"Ge": 7.26}, "method": "Learned potentials made this structure. NEP89 quenched the two films, and PET-MAD relaxed them, and then, with every mass set to 25 u, melted the middle of the stack at 5000 K, held it at 3200 K for 4.5 ps, cooled it to 1400 K in 9 ps and then to 100 K, and relaxed it. r²SCAN at 500 eV (PAW, Γ point, dipole correction) then relaxed it for up to 12 steps, towards 0.12 eV/Å. Atoms tagged 0 stayed where the potentials put them, and those tagged 2 moved as one body. The undoped stacks' and crystalline oxides' values were calculated beforehand in the DFT code, with the same PAW files. A threshold shift is the vacuum step of a blank, which is the same stack with a layer of HfO₂, less this stack's.", "check_against_measurements": "This method missed its check: for six elements, differences between mean shifts were 0.32 V off, where 0.25 was allowed and predicting no change gives 0.44. That supports a large change's direction, and not its size. The other quantities are unchecked. No measured shift was compared for Ge.", "limits": "There is no silicon channel, gate metal or fixed charge, and the layer was put at the interface by hand. The potentials have no explicit long-range electrostatics. PET-MAD's energies favour large dipoles more than r²SCAN's do, so it probably exaggerates differences between layers. The slab's free faces can set its gap. The melt's height is fixed by an assumed volume for each oxide, which the added thickness mostly repeats.", "note": "This is one small glass. Its step scatters from glass to glass by 0.6 to 1.2 V, depending on the layer, so only the mean of many is a prediction. A state's shares are as the DFT code divides it among the atoms, and another division would give other shares.", "zero_of_the_shifts": "The blank only adds HfO₂ to HfO₂, which should shift nothing, yet its vacuum step lies 0.26 ± 0.05 V from that of the stack with no layer, for an unknown cause. So the zero of these shifts is unsure by about that much, and those from the blank were mostly more negative than the measured ones.", "threshold_shift_of_all_cells_V": {"mean": 0.011, "standard_error": 0.078, "cells": 122, "mean_from_the_stack_with_no_layer": 0.277}, "r2SCAN": {"vacuum_step_hafnia_less_silica_eV": -1.764, "slab_gap_eV": 4.149, "highest_filled_state_shares": {"O": 0.96, "Si": 0.0, "Hf": 0.04, "Ge": 0.0}, "lowest_empty_state_shares": {"O": 0.4, "Si": 0.0, "Hf": 0.59, "Ge": 0.0}, "threshold_shift_V": 0.488, "largest_force_left_eV_per_angstrom": 0.117, "dopants": {"Ge": {"effective_coordination_number": 4.17, "oxygen_bond_angstrom": 1.767, "share_of_its_oxygens_on_Si": 0.47, "share_of_its_oxygens_on_Hf": 0.5}}, "Si_O_Si_bridges": 40, "oxygens_on_one_Si": 16, "O_O_bonds": 0}, "structure_from_the_learned_potentials": {"cell_angstrom": [10.5, 10.5, 29.0], "elements": "O O O O O O Si O Si Si Si O O O O O Si Si Si O O O O O O Si Si Si O O O Si O O O O Si O O O O Si O O O O Si Si O O Si Si O O Si O O O O O Si Si Si Si O O O Si O O O Si O O Hf O O Hf Hf Hf O O O Hf O O O O Hf O O O Hf O O Hf O O O O Hf O Hf O O Hf O O O O O O Hf Hf Hf O Hf Hf O O O Hf Hf O Hf O O O Hf O Hf O O O O O O O O Hf Hf O O Hf O Ge Ge Ge O Ge Ge Ge O O O O O O O O O O Ge O O O Ge O", "tags": "010001100100101110101101100111011110100001101111011100001100000110101010222211121121122122122121222111221222211122111111122211121211212121222211111111111111111111111111", "positions_angstrom": [[2.609, 7.785, 8.152], [6.842, 2.454, 11.878], [5.663, 5.964, 8.369], [4.306, 8.141, 6.204], [8.296, 1.01, 6.041], [10.144, 0.761, 10.652], [9.401, 1.238, 13.678], [8.242, 5.737, 7.364], [5.286, 4.387, 8.303], [0.519, 6.136, 11.596], [10.488, 8.053, 6.318], [6.395, 3.799, 7.294], [1.505, 2.223, 11.802], [2.153, 3.563, 5.584], [5.249, 3.744, 9.754], [1.143, 9.483, 9.544], [2.284, 3.539, 12.363], [8.825, 5.439, 5.878], [1.258, 7.953, 9.043], [3.838, 4.085, 7.641], [4.367, 1.347, 9.792], [5.517, 3.611, 13.741], [0.274, 1.742, 5.874], [6.956, 5.076, 11.694], [5.555, 10.372, 12.601], [6.728, 1.001, 6.371], [0.624, 3.317, 6.118], [4.604, 10.182, 13.861], [7.681, 6.794, 9.729], [10.465, 3.274, 10.075], [6.477, 1.127, 7.999], [5.562, 0.411, 9.134], [3.71, 4.41, 16.182], [6.68, 0.09, 10.29], [9.564, 2.475, 12.595], [6.797, 8.0, 7.388], [1.2, 3.058, 9.021], [1.538, 8.068, 5.8], [9.853, 0.628, 8.069], [2.889, 5.972, 6.129], [6.051, 10.086, 5.947], [4.551, 7.431, 14.977], [1.53, 1.472, 8.871], [4.785, 4.361, 5.224], [3.784, 3.255, 11.812], [2.596, 3.553, 9.655], [3.976, 2.874, 10.243], [0.405, 0.374, 9.267], [9.567, 6.902, 5.58], [1.563, 4.939, 12.006], [10.464, 2.21, 11.3], [8.033, 6.214, 11.221], [9.976, 4.324, 5.548], [4.895, 9.647, 8.269], [7.15, 6.618, 8.182], [6.222, 2.207, 5.387], [4.14, 8.63, 13.981], [1.158, 6.955, 10.318], [7.487, 4.775, 5.115], [0.604, 3.731, 7.673], [3.409, 4.463, 6.107], [5.507, 8.925, 6.95], [6.265, 3.812, 5.673], [6.832, 3.826, 12.764], [3.266, 0.538, 13.541], [0.049, 7.833, 7.97], [8.828, 1.732, 15.125], [2.859, 7.511, 6.569], [9.548, 5.598, 11.16], [9.984, 9.557, 5.969], [9.563, 9.05, 14.479], [9.77, 0.587, 6.462], [8.837, 3.642, 21.871], [1.844, 8.893, 21.878], [7.087, 10.307, 22.356], [3.587, 1.247, 23.885], [10.483, 2.348, 20.027], [8.603, 4.676, 15.565], [1.459, 3.857, 19.737], [5.339, 2.394, 23.459], [10.359, 7.608, 19.414], [2.837, 7.463, 18.657], [3.593, 8.938, 23.836], [1.694, 3.677, 16.172], [7.332, 5.067, 20.183], [1.84, 6.171, 22.068], [7.09, 6.498, 23.88], [10.451, 5.092, 20.26], [7.089, 5.057, 22.355], [1.84, 3.643, 21.874], [0.45, 0.726, 13.876], [5.342, 3.64, 21.872], [3.588, 10.306, 22.359], [8.306, 5.846, 17.821], [8.839, 8.891, 21.874], [4.649, 1.93, 19.486], [0.091, 6.498, 23.882], [5.338, 0.92, 22.07], [7.09, 1.248, 23.881], [4.134, 10.383, 20.133], [6.743, 4.337, 18.358], [8.662, 6.613, 15.086], [8.838, 2.395, 23.456], [3.59, 3.689, 23.83], [1.837, 9.685, 18.331], [1.841, 7.642, 23.46], [1.84, 0.921, 22.07], [0.089, 1.249, 23.883], [3.591, 6.496, 23.881], [1.821, 4.715, 17.911], [0.913, 8.044, 16.365], [3.163, 5.02, 20.129], [0.089, 10.308, 22.359], [3.59, 5.057, 22.354], [8.812, 6.428, 19.725], [6.007, 7.746, 15.575], [5.836, 9.169, 19.79], [1.434, 8.492, 19.876], [0.34, 2.605, 17.435], [2.221, 3.212, 13.974], [5.736, 9.132, 17.769], [5.34, 7.643, 23.456], [1.839, 2.394, 23.458], [0.088, 8.939, 23.834], [3.722, 5.541, 18.186], [2.554, 2.088, 19.236], [7.109, 0.048, 20.277], [8.839, 0.918, 22.068], [0.836, 0.924, 18.649], [5.338, 8.892, 21.871], [7.068, 7.466, 17.206], [7.282, 7.797, 19.455], [5.34, 6.169, 22.066], [8.233, 3.255, 17.17], [7.087, 8.94, 23.831], [2.251, 1.737, 15.998], [7.089, 3.691, 23.832], [5.611, 6.197, 18.162], [0.086, 3.69, 23.829], [0.089, 5.058, 22.356], [8.84, 7.643, 23.459], [8.84, 6.17, 22.068], [0.317, 10.223, 20.251], [8.515, 1.809, 20.117], [3.35, 9.742, 16.337], [4.919, 10.337, 16.744], [5.076, 4.63, 15.078], [2.008, 1.383, 14.329], [6.477, 4.804, 16.139], [9.311, 1.82, 16.84], [2.48, 8.4, 17.085], [6.905, 0.704, 11.925], [8.016, 4.116, 13.817], [5.485, 0.216, 15.152], [6.787, 2.576, 19.556], [4.793, 3.77, 18.571], [0.04, 4.351, 15.412], [8.6, 8.695, 17.097], [0.283, 7.048, 12.927], [8.093, 7.426, 12.345], [10.487, 0.239, 16.666], [8.993, 0.98, 18.402], [9.246, 7.514, 13.692], [4.605, 6.048, 14.149], [3.5, 7.129, 16.243], [8.312, 0.282, 12.902], [10.009, 9.098, 16.192], [5.056, 1.206, 17.769]]}, "structure_after_r2SCAN": {"cell_angstrom": [10.5, 10.5, 29.0], "elements": "O O O O O O Si O Si Si Si O O O O O Si Si Si O O O O O O Si Si Si O O O Si O O O O Si O O O O Si O O O O Si Si O O Si Si O O Si O O O O O Si Si Si Si O O O Si O O O Si O O Hf O O Hf Hf Hf O O O Hf O O O O Hf O O O Hf O O Hf O O O O Hf O Hf O O Hf O O O O O O Hf Hf Hf O Hf Hf O O O Hf Hf O Hf O O O Hf O Hf O O O O O O O O Hf Hf O O Hf O Ge Ge Ge O Ge Ge Ge O O O O O O O O O O Ge O O O Ge O", "tags": "010001100100101110101101100111011110100001101111011100001100000110101010222211121121122122122121222111221222211122111111122211121211212121222211111111111111111111111111", "positions_angstrom": [[2.609, 7.785, 8.152], [6.734, 2.448, 11.88], [5.663, 5.964, 8.369], [4.306, 8.141, 6.204], [8.296, 1.01, 6.041], [10.1, 0.738, 10.646], [9.281, 1.251, 13.641], [8.242, 5.737, 7.364], [5.286, 4.387, 8.303], [0.478, 6.138, 11.589], [10.488, 8.053, 6.318], [6.395, 3.799, 7.294], [1.414, 2.231, 11.8], [2.153, 3.563, 5.584], [5.219, 3.753, 9.758], [1.141, 9.479, 9.547], [2.223, 3.534, 12.337], [8.825, 5.439, 5.878], [1.255, 7.952, 9.043], [3.838, 4.085, 7.641], [4.344, 1.359, 9.756], [5.433, 3.634, 13.716], [0.274, 1.742, 5.874], [6.908, 5.065, 11.659], [5.408, 10.365, 12.513], [6.728, 1.001, 6.371], [0.624, 3.317, 6.118], [4.466, 10.176, 13.782], [7.677, 6.793, 9.722], [10.406, 3.26, 10.05], [6.477, 1.127, 7.999], [5.545, 0.416, 9.119], [3.61, 4.428, 16.127], [6.649, 0.093, 10.279], [9.446, 2.472, 12.544], [6.797, 8.0, 7.388], [1.166, 3.053, 9.026], [1.538, 8.068, 5.8], [9.853, 0.628, 8.069], [2.889, 5.972, 6.129], [6.051, 10.086, 5.947], [4.415, 7.448, 14.921], [1.512, 1.47, 8.9], [4.785, 4.361, 5.224], [3.72, 3.216, 11.798], [2.559, 3.567, 9.651], [3.942, 2.878, 10.224], [0.39, 0.362, 9.275], [9.567, 6.902, 5.58], [1.528, 4.946, 11.988], [10.382, 2.2, 11.276], [7.996, 6.2, 11.209], [9.976, 4.324, 5.548], [4.895, 9.647, 8.269], [7.15, 6.618, 8.182], [6.222, 2.207, 5.387], [3.989, 8.63, 13.912], [1.119, 6.954, 10.314], [7.487, 4.775, 5.115], [0.604, 3.731, 7.673], [3.409, 4.463, 6.107], [5.507, 8.925, 6.95], [6.265, 3.812, 5.673], [6.753, 3.833, 12.743], [3.125, 0.534, 13.496], [0.049, 7.833, 7.97], [8.698, 1.756, 15.082], [2.859, 7.511, 6.569], [9.51, 5.578, 11.169], [9.984, 9.557, 5.969], [9.495, 9.065, 14.426], [9.77, 0.587, 6.462], [8.719, 3.699, 21.811], [1.726, 8.95, 21.818], [6.969, 10.364, 22.296], [3.469, 1.304, 23.825], [10.364, 2.394, 19.953], [8.521, 4.712, 15.539], [1.347, 3.9, 19.684], [5.221, 2.451, 23.399], [10.263, 7.645, 19.393], [2.731, 7.514, 18.616], [3.475, 8.995, 23.776], [1.59, 3.691, 16.119], [7.223, 5.109, 20.125], [1.722, 6.228, 22.008], [6.972, 6.554, 23.82], [10.336, 5.134, 20.204], [6.971, 5.113, 22.295], [1.722, 3.7, 21.814], [0.328, 0.757, 13.855], [5.224, 3.697, 21.812], [3.47, 10.363, 22.299], [8.201, 5.876, 17.761], [8.721, 8.948, 21.814], [4.531, 1.966, 19.379], [-0.027, 6.554, 23.822], [5.22, 0.976, 22.01], [6.972, 1.305, 23.821], [4.042, 10.438, 20.049], [6.627, 4.376, 18.308], [8.56, 6.645, 15.058], [8.72, 2.451, 23.396], [3.472, 3.746, 23.77], [1.728, 9.732, 18.269], [1.723, 7.699, 23.4], [1.722, 0.978, 22.01], [-0.029, 1.306, 23.823], [3.473, 6.552, 23.821], [1.727, 4.732, 17.86], [0.807, 8.077, 16.33], [3.056, 5.068, 20.082], [-0.029, 10.365, 22.299], [3.472, 5.113, 22.294], [8.706, 6.464, 19.653], [5.868, 7.788, 15.514], [5.741, 9.193, 19.724], [1.326, 8.551, 19.825], [0.216, 2.639, 17.363], [2.142, 3.217, 13.949], [5.656, 9.19, 17.707], [5.222, 7.7, 23.396], [1.721, 2.451, 23.398], [-0.03, 8.996, 23.774], [3.611, 5.583, 18.128], [2.434, 2.128, 19.156], [6.997, 0.082, 20.222], [8.721, 0.975, 22.008], [0.728, 0.962, 18.575], [5.22, 8.948, 21.811], [6.95, 7.495, 17.127], [7.18, 7.833, 19.396], [5.222, 6.225, 22.006], [8.134, 3.296, 17.135], [6.969, 8.997, 23.771], [2.136, 1.74, 15.968], [6.971, 3.748, 23.772], [5.501, 6.243, 18.107], [-0.032, 3.747, 23.769], [-0.029, 5.115, 22.296], [8.722, 7.7, 23.399], [8.722, 6.227, 22.008], [0.21, 10.274, 20.19], [8.397, 1.841, 20.047], [3.256, 9.759, 16.287], [4.826, 10.369, 16.662], [4.978, 4.662, 15.038], [1.89, 1.396, 14.297], [6.378, 4.864, 16.096], [9.189, 1.845, 16.788], [2.375, 8.433, 17.039], [6.794, 0.702, 11.916], [7.932, 4.128, 13.8], [5.368, 0.214, 15.055], [6.664, 2.602, 19.484], [4.676, 3.816, 18.51], [-0.042, 4.399, 15.349], [8.495, 8.71, 17.045], [0.23, 7.041, 12.927], [8.038, 7.413, 12.325], [10.364, 0.266, 16.616], [8.857, 1.008, 18.343], [9.186, 7.519, 13.663], [4.491, 6.064, 14.101], [3.373, 7.145, 16.195], [8.187, 0.283, 12.9], [9.903, 9.123, 16.146], [4.955, 1.263, 17.656]]}, "run_times": ["melt and quench of 2 cells with the learned potential PET-MAD, 64 runs (168 atoms): 2,081 to 5,471 s each on 4 vCPUs (AMD EPYC, Intel Xeon).", "r²SCAN relaxation, 127 runs (168 atoms): 105 to 749 s each on 16 vCPUs (AMD EPYC, Intel Xeon).", "HSE06 single point, 4 runs (168 atoms): 431 to 1,491 s each on 16 vCPUs (AMD EPYC, Intel Xeon)."]}